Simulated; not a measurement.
{"formula": "Y2Mo3O12", "space_group": "Pba2", "property": "point defect", "of": {"defect": "Mg on Y's site", "site": ["Y", "4c", 0.1878, 0.5038, 0.4744]}, "method": {"name": "r²SCAN supercell at one k-point, searched from several starting structures in PBEsol, corrected for its size, and set against HSE06's band edges", "program": "VASP 6.6.1, with our DFT code for the band edges and the permittivity, and pydefect 0.10.1 for the correction", "known_error": "Twenty-four acceptors' levels were 0.26 eV from measured ones on average, and mostly too deep, and localised holes were up to 0.8 eV too deep; formation energies were 0.5 eV off for Schottky and Frenkel pairs, nearly all in halides, and a like calculation of neutral oxygen vacancies was 0.8 eV off."}, "notes": ["The remaining notes are on the crystal's structure and ground state.", "A real form can lie above another if it is made at high pressure or temperature. DFT can also misrank two forms, as r²SCAN puts rutile above anatase, and hcp Co above bcc.", "In a wide-gap oxide of Ti, V, Nb, Ta, Mo or W, the gap in r²SCAN is typically 0 to 15% below the measured edge of absorption, by our tests."], "caution": "Some of these results are doubtful; see the notes after them.", "values": {"host_band_gap_eV": 5.03, "stable_charges": [1, 0, -1], "transition_levels": [{"charges": "+1/0", "above_valence_band_eV": null, "below_conduction_band_eV": null}, {"charges": "0/-1", "above_valence_band_eV": 1.45, "below_conduction_band_eV": 3.59, "kind": "hole localised at the defect"}], "formation_energy_with_fermi_level_at_valence_band_top_eV": {"+1": 1.42, "0": 2.51, "-1": 3.96}, "formation_energy_with_fermi_level_in_mid_gap_eV": 1.44, "growth_for_these_energies": {"favours_the_defect": "most", "chemical_potentials_from_elements_at_0_K_eV": {"Mg": -5.4, "Y": -8.81}, "in_equilibrium_with": ["O₂ gas at 1000 K and 1 bar", "solid Y₂Mo₄O₁₅ from the Materials Project", "solid MgMoO₄ from the Materials Project"]}, "unpaired_electrons": {"+1": 0, "0": 1, "-1": 0}, "capture_of_a_carrier": {"charge_before": 0, "captures": "electron", "zero_phonon_line_eV": 3.59, "relaxation_energy_eV": 1.13, "mean_phonon_energy_meV": 81, "huang_rhys_factor": 13.9, "classical_barrier_to_nonradiative_capture_eV": 1.33, "emission_peak_if_radiative_eV": 2.46, "emission_width_at_300_K_eV": 0.75}}, "structure": {"cell": {"a": 10.319, "b": 10.353, "c": 10.601}, "sites": [["Y", "4c", 0.0067, 0.1876, 0], ["Y", "4c", 0.1878, 0.5038, 0.4744], ["Mo", "4c", 0.0026, 0.7937, 0.38], ["Mo", "4c", 0.205, 0.5119, 0.0936], ["Mo", "4c", 0.2422, 0.7563, 0.7368], ["O", "4c", 0.0065, 0.3726, 0.4284], ["O", "4c", 0.0224, 0.1951, 0.2166], ["O", "4c", 0.1188, 0.1168, 0.4566], ["O", "4c", 0.1141, 0.3854, 0.0278], ["O", "4c", 0.122, 0.8291, 0.8306], ["O", "4c", 0.1279, 0.9945, 0.0476], ["O", "4c", 0.1446, 0.1807, 0.837], ["O", "4c", 0.1546, 0.665, 0.0419], ["O", "4c", 0.1589, 0.8475, 0.4185], ["O", "4c", 0.1695, 0.6421, 0.6363], ["O", "4c", 0.1823, 0.3746, 0.6427], ["O", "4c", 0.1921, 0.5105, 0.2583]], "relaxed_in": "r²SCAN", "starting_structure": "a measured one from the Crystallography Open Database"}, "ground_state": {"method": "r²SCAN", "program": "our DFT code", "energy_above_hull_meV_per_atom": 7, "magnetic_order": "none"}, "notes_on_the_results": {"notes": ["Charges from +1 to −1 were calculated, in a supercell of 68 atoms whose images lie 10.3 Å apart. There, at one mean-value k-point, away from Γ, VASP relaxed 13 defect structures with PBEsol, and then, with r²SCAN, the best at each charge that the defect held. A relaxation stops, often at its first step in the second functional, once it is predicted to gain under 4 meV more in the first or 8 meV in the second, and that gain is counted. One that runs out of steps may have up to 50 meV left. The size correction (after Kumagai and Oba) uses a static permittivity of 8.2 to 8.4 by axis. Of two sites it is on the one that is lowest at a charge of −1, by 0.01 eV in PBEsol. Its other charges were started only there, and on another site its levels may differ.", "Aligned by the mean electrostatic potential, HSE06's valence-band top lies 0.70 eV below r²SCAN's, and its conduction-band bottom 0.36 eV above r²SCAN's, whose gap is 3.97 eV with the supercell's settings. Unless it is said below, a deep level stays put while those edges move, so its depth changes by that edge's shift.", "The level (+1/0) isn't settled, since if the localised hole comes out too deep, it comes out too near the valence band. The crossing (+1/−1) doesn't depend on that, and lies 1.27 eV above the valence-band top. At the level (0/−1) the hole is localised on a pair of O that were 2.64 Å apart. Its energy is taken from the orbital that it empties, in the distorted cell with that orbital filled, since r²SCAN would spread it out, and moves with the valence-band top from r²SCAN to HSE06.", "At a charge of −1, it has 6 O at 2.08 to 2.49 Å, where Y had 7 O at 2.23 to 2.43 Å (of which 1 O is now 2.83 Å away), and lies 0.3 Å off the site. At a charge of +1, it has 6 O at 1.96 to 2.26 Å, where Y had 7 O at 2.23 to 2.43 Å (of which 1 O is now 2.83 Å away), and lies 0.5 Å off the site, and 2 O atoms have moved 0.9 to 1.1 Å off their sites, and two O have formed a bond of 1.49 Å. At a charge of 0 the defect has the localised hole. It is shared by two O, which close from 2.64 to 2.26 Å and hold 46% and 20% of its orbital.", "At a charge of 0 the defect can capture an electron from the conduction-band bottom, which frees 3.59 eV. The atoms then move, by 2.8 amu^½ Å in mass-weighted distance, and give 1.13 eV to phonons, so the emission peaks at 2.46 eV. Of that relaxation, 0.35 eV is the correction for the cell's size, mostly for the ions' polarisation beyond it. The motion and its forces are only those within the cell. By the forces that set off that motion, the phonons' mean energy is 81 meV, and so the Huang–Rhys factor is 14. That makes the band 0.71 eV wide at half its height in the cold, and 0.75 eV at 300 K. The two states' parabolas cross 1.3 eV up, which is the classical barrier to capture without light. Any error in HSE06's gap passes into these energies. Stiff modes rule the phonons' mean energy, so the Huang–Rhys factor is a lower bound. The electron is taken from its band's edge, though by this method it first traps itself in this crystal, by 0.75 eV, which would lower the zero-phonon line by as much. In our tests in GaN, this method's emission peaks were 0.15 to 0.9 eV too low.", "By this method a hole also traps itself in the perfect crystal, by 0.66 eV, so no more than the rest of its depth binds it to the defect.", "These numbers aren't settled, and are only for information. Counted from the valence-band top, the runs put the level (+1/0) at 1.09 eV.", "O₂ is taken as no richer than at 1000 K and 1 bar, and all else is at 0 K. With the Fermi level less than 1.08 eV below the conduction-band bottom its energy is below zero, so it would form until it had pushed the Fermi level back.", "The charge 0 is stable by only 0.18 eV, which is within this method's error, so it may not be stable at all. This Mg has no valence electron left to give once the defect's charge is −1, so at +1 the further holes are on the host's atoms. Only the nearest neighbours are listed, so longer bonds may be left out. In such a compound of Mo, HSE06's gap may be too wide as well as too narrow, and the levels' depths err with it. The edges' error also passes into the formation energies of charged states, and of those with a shallow or localised carrier.", "The remaining notes are on the crystal's structure and ground state.", "The crystal lies 7 meV per atom above another structure of this formula, one built by analogy with a form of Sm₂Mo₃O₁₂, in space group C2/c."]}, "run_times": {"this_property": ["Our DFT code, r²SCAN single point (68 atoms, 3×3×3 k-mesh): 26 s on 16 vCPUs (AMD EPYC).", "Our DFT code, HSE06 single point with band energies (68 atoms, 4 k-points, bands at 2 k-points): 5.6 min on 32 vCPUs (AMD EPYC).", "Our DFT code, r²SCAN single point with band energies (68 atoms, 3×3×3 k-mesh, bands at 4 k-points): 28 s on 16 vCPUs (AMD EPYC).", "Our DFT code, r²SCAN DFPT Γ-point phonons, permittivity and Born charges with their ground state (68 atoms, 3×3×3 k-mesh, further k-points of its own for the field's response): 20 min on 16 vCPUs (AMD EPYC).", "pydefect, finite-size charge corrections, 22 runs: 2 to 3 s each on 4 vCPUs (Intel Xeon), summing to 47 s.", "Its runs, timed or not, include those on the perfect crystal, and any on an element, but not those behind its hull of competing phases."]}}